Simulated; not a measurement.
{"formula": "RuP4", "space_group": "P-1", "property": "the gap in a hybrid whose share of exact exchange follows the crystal's screening", "method": {"name": "a dielectric-dependent hybrid, starting from the crystal as relaxed in r²SCAN", "program": "dft", "run_in": "DD-r²SCANH with spin–orbit coupling", "in_general": "DD-r²SCANH is r²SCAN with a share 1/ε∞ of exact exchange at every range. Elements beyond Ni bring spin–orbit coupling, except beside some lanthanides. Zero-point motion, narrowing wide gaps by up to 1 eV, is omitted. Allowing for both, over 39 solids (Riemelmoser et al., 2026, Nat. Commun. 17, 8323) its mean error was 0.1 eV for gaps under 4.5 eV and 0.4 above. HSE06 rivals it only below 2 eV. The DFT code gives the permittivity and the levels, and our own scripts find the band edges among them.", "caveats": ["This hybrid has no fitted number, but its authors chose r²SCAN as its base by agreement with measured band gaps, and this crystal may have been among those compared."]}, "notes": ["The DFT code calculated the crystal as relaxed in r²SCAN, with no atom moved, in the dielectric-dependent hybrid DD-r²SCANH, which here is r²SCAN with 6.5% exact exchange at every range."], "values": {"band_gap_by_DD-r²SCANH_in_eV": 1.67, "excess_of_the_least_direct_gap_over_the_band_gap_by_DD-r²SCANH_in_eV": 0.2, "electronic_permittivity_by_r²SCAN": 15.36}, "structure": {"cell": {"a": 4.732, "b": 7.17, "c": 7.548, "alpha": 111.1, "beta": 90.37, "gamma": 100.52}, "sites": [["Ru", "1a", 0, 0, 0], ["Ru", "2i", 0.0587, 0.6265, 0.3291], ["P", "2i", 0.1787, 0.1616, 0.7849], ["P", "2i", 0.2059, 0.7042, 0.8759], ["P", "2i", 0.273, 0.4272, 0.4508], ["P", "2i", 0.3409, 0.914, 0.5625], ["P", "2i", 0.3912, 0.1691, 0.2316], ["P", "2i", 0.4016, 0.6317, 0.0993]], "relaxed_in": "r²SCAN", "starting_structure": "a measured one from the Crystallography Open Database"}, "notes_on_the_results": {"notes": ["That share is the inverse of the electronic permittivity, which by perturbation theory in r²SCAN is 15.4, the mean of the principal values 15.0, 15.2 and 15.9.", "Band gap in DD-r²SCANH, with spin–orbit coupling: 1.67 eV, indirect, from a point near k = (−0.23, 0.37, 0.23) to a point near k = (−0.19, 0.08, 0.35). At their nearest, the two edges' k-points lie 0.25 Å⁻¹ apart. The least direct gap is 1.87 eV, at a point near k = (−0.22, 0.3, 0.22). Without the coupling the band gap is the same. The change that the coupling makes was found on a coarser k-mesh. Here k is in the reciprocal axes of the conventional cell."]}, "run_times": {"this_calculation": ["r²SCAN DFPT permittivity and Born charges with their ground state (15 atoms, 72 k-points, 240-point k-mesh for the density and further k-points of its own for the field's response): 1.9 min on 16 vCPUs (AMD EPYC).", "r²SCAN-based global hybrid single point with band energies, 2 runs (15 atoms, bands at 12 k-points): 88 s (24 k-points) and 2.6 min (72 k-points) on 16 vCPUs.", "r²SCAN+SOC single point with band energies (15 atoms, 36 k-points, with a search for the band edges over many further k-points): 16 s on 16 vCPUs (Intel Xeon).", "r²SCAN-based global hybrid+SOC single point with band energies (15 atoms, 24 k-points, bands at 4 k-points): 8.0 min on 16 vCPUs (Intel Xeon).", "Together these used 3.8 vCPU-hours."]}}